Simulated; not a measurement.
{"formula": "CaMg2Au4Ga", "space_group": "R-3m", "property": "plasma frequency and Fermi velocity", "method": {"name": "r²SCAN", "program": "The DFT code and BoltzTraP2 26.3.1", "known_error": "In our tests on 28 metals, its plasma frequencies missed the measured ones by 13% in the median and were mostly too high, most of all in the magnets Fe and FeSn, at 1.7 and 2.6 times the measured."}, "notes": ["BoltzTraP2 interpolated the bands from 144 irreducible k-points. The sums over the Fermi surface are at 300 K, without spin–orbit coupling. The plasma frequency is Drude's, unscreened. All electrons are taken to have one mean free path λ, which isn't calculated. Correlations that make electrons heavier are left out."], "values": {"plasma_frequency_eV": 5.79, "rms_fermi_velocity_1e5_m_per_s": 8.83, "resistivity_times_mean_free_path_1e-16_ohm_m2": 13.4, "lowest_plasma_frequency_eV": 5.54, "highest_plasma_frequency_eV": 5.91, "resistivity_times_mean_free_path_along_best_axis_1e-16_ohm_m2": 13.0, "resistivity_times_mean_free_path_along_worst_axis_1e-16_ohm_m2": 14.3}, "structure": {"cell": {"a": 4.587, "c": 25.608}, "sites": [["Ca", "3a", 0, 0, 0], ["Mg", "6c", 0, 0, 0.2412], ["Au", "6c", 0, 0, 0.1281], ["Au", "6c", 0, 0, 0.3967], ["Ga", "3b", 0, 0, 0.5]], "relaxed_in": "r²SCAN", "starting_structure": "a calculated one from the Alexandria database"}, "ground_state": {"method": "r²SCAN", "program": "dft", "energy_above_hull_meV_per_atom": 115, "magnetic_order": "none"}, "notes_on_the_results": {"notes": ["The plasma frequency is 5.91 eV in the ab plane and 5.54 along c, with a root mean square of 5.79. On their own k-mesh, these sums have 0.32 states per eV and atom at the Fermi level.", "The resistivity times λ is 13.0 × 10⁻¹⁶ Ω m² in the ab plane and 14.3 along c, with a harmonic mean of 13.4."]}, "run_times": {"this_property": ["r²SCAN single point with band energies (8 atoms, 338 k-points, bands at 58 k-points): 14 s on 4 vCPUs (AMD EPYC).", "r²SCAN single point with band energies, 2 runs (8 atoms, 338 k-points): 5 s (bands at 144 k-points) and 62 s (bands at 320 k-points) on 16 vCPUs (AMD EPYC).", "BoltzTraP2, band interpolation and Boltzmann transport, 2 runs (8 atoms, 6 bands): 9 s (144 irreducible k-points) and 12 s (58 irreducible k-points) on 4 vCPUs (AMD EPYC).", "Together these used 20 vCPU-minutes."]}}